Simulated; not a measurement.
{"formula": "Nb2Ni2Au", "space_group": "P4/mbm", "property": "electric field gradients and quadrupole couplings", "method": {"name": "r²SCAN", "program": "our DFT code", "known_error": "These runs use's own PAW data, which differ from the ground state's."}, "notes": ["The gradients are for atoms at rest. Vzz is the tensor's principal value of largest size. A coupling is the size of eQVzz/h, for the isotope's tabulated quadrupole moment Q (Stone, IAEA, INDC(NDS)-0833, 2021).", "Spin–orbit coupling is left out, which can move the gradients at and beside Au. In our tests it moved some heavy elements' by next to nothing, and Bi's in Bi₂Se₃ by over half."], "caution": "Some of these results are doubtful; see the notes after them.", "structure": {"cell": {"a": 6.757, "c": 3.238}, "sites": [["Nb", "4g", 0.1727, 0.6727, 0], ["Ni", "4h", 0.3742, 0.8742, 0.5], ["Au", "2b", 0, 0, 0.5]], "relaxed_in": "r²SCAN", "starting_structure": "a calculated one from the Alexandria database"}, "values": {"sites": {"Nb": {"Vzz_1e21_V_per_m2": -5.16, "asymmetry": 0.52, "isotope": "93Nb", "quadrupole_coupling_size_MHz": 39.9, "highest_NQR_line_MHz": 6.51}, "Ni": {"Vzz_1e21_V_per_m2": 2.83, "asymmetry": 0.13, "isotope": "61Ni", "quadrupole_coupling_size_MHz": 11.1, "highest_NQR_line_MHz": 5.56}, "Au": {"Vzz_1e21_V_per_m2": 22.1, "asymmetry": 0.0, "Vzz_axis": "along c", "isotope": "197Au", "quadrupole_coupling_size_MHz": 292, "highest_NQR_line_MHz": 146}}}, "ground_state": {"method": "r²SCAN", "program": "our DFT code", "energy_above_hull_meV_per_atom": 52, "magnetic_order": "none"}, "notes_on_the_results": {"notes": ["By Löwdin's projections in our DFT code, Au's d orbitals hold 9.53 electrons, and dxy + dx²−y² − (dxz + dyz)/2 − dz² is −0.04, with z along the axis of Vzz. These counts move charge from anions to cations, so they compare only between sites with like neighbours, and to about 0.03 electron. A positive imbalance makes Vzz more positive, but uneven p orbitals, which aren't counted, often outweigh it.", "The gradient at Au is less sure than the known error says. Those of linear gold(I) were 11 to 38% too small, and those of square-planar gold(III) up to 1.9 mm/s off, most of all where the measured one is near zero.", "The gradient at Ni is less sure than the known error says. In our repeats of gradients over 0.3 × 10²¹ V/m² that passed our other checks, our DFT code's and VASP's sizes differed by over a quarter at 17 of 48 sites of Ni, against 4% of the sites of most other elements.", "At Nb and Ni, a coarser mesh of k-points may change the gradient by up to a quarter, or by 0.04 × 10²¹ V/m² where it is small."]}, "run_times": {"this_property": ["Our DFT code, r²SCAN single point with electric field gradients (10 atoms, 2,592 k-points): 3.8 min on 4 vCPUs (Intel Xeon).", "Our DFT code, r²SCAN single point with electric field gradients on a coarser k-mesh as a check (10 atoms, 1,274 k-points): 79 s on 4 vCPUs (Intel Xeon).", "Our DFT code, r²SCAN single point (10 atoms, 576 k-points): 37 s on 4 vCPUs (AMD EPYC).", "Together these used 23 vCPU-minutes."]}}